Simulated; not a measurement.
{"formula": "Cs(NH3)2NH2", "space_group": "C222_1", "property": "spin–orbit splittings at the band edges", "method": {"name": "r²SCAN with spin–orbit coupling", "program": "dft", "known_error": "In our tests on 11 semiconductors with no atom heavier than tellurium, r²SCAN's split-off energies were typically 5% under the measured ones (in Carrier and Wei, arXiv:cond-mat/0403409), while its gaps are usually too narrow, and its spin splittings have had only one test against measurement (Sakano et al., arXiv:1205.3005)."}, "notes": ["The bands, and so the gap, were made self-consistent with spin–orbit coupling, with no atom moved.", "Coordinates of k are in the reciprocal axes of the conventional cell.", "The remaining notes are on the crystal's structure and ground state.", "The gap in r²SCAN+rVV10 is typically 20 to 30% too narrow, by our tests."], "structure": {"cell": {"a": 7.051, "b": 10.128, "c": 7.305}, "sites": [["Cs", "4b", 0, 0.0419, 0.25], ["N", "4a", 0.6582, 0, 0], ["N", "8c", 0.2476, 0.3038, 0.4295], ["H", "8c", 0.0664, 0.4961, 0.8913], ["H", "8c", 0.1184, 0.3272, 0.4837], ["H", "8c", 0.2287, 0.3103, 0.2915], ["H", "8c", 0.2234, 0.294, 0.9598]], "relaxed_in": "r²SCAN+rVV10", "starting_structure": "a guess, made by putting other elements into another crystal's structure, and relaxing or resizing it with learned potentials"}, "values": {"r²SCAN_gap_without_the_coupling_eV": 2.72, "r²SCAN_gap_with_the_coupling_eV": 2.72, "valence_top_at": "near k = (0.17, 0, 0)", "conduction_bottom_at": "Γ", "valence_spin_splitting_meV": 0, "conduction_spin_splitting_meV": 0, "conduction_spin_splitting_coefficient_α_eV_Å": "under 0.05"}, "ground_state": {"method": "r²SCAN+rVV10", "program": "dft", "energy_above_hull_meV_per_atom": 16, "magnetic_order": "none"}, "notes_on_the_results": {"notes": ["Without the coupling, neither edge is a threefold level that lies clear of the other bands, so no split-off energy is given.", "Spins at the valence edge: the band's two branches lie within 1 meV of each other. The edge lies 0.148 Å⁻¹ from Γ, where time reversal makes them meet, and 4.5 meV higher than the band there. That is more than the splitting, so the edge has been moved by something else, and no linear coefficient describes it.", "Spins at the conduction edge: the band's two branches lie within 1 meV of each other. Near Γ they have no splitting that is linear in k, or one with a coefficient under 0.05 eV Å."]}, "run_times": {"this_property": ["r²SCAN single point, 2 runs (24 atoms): 13 s (48 k-points) and 26 s (144 k-points) on 4 vCPUs (Intel Xeon).", "r²SCAN single point with band energies (24 atoms, 48 k-points, bands at 53 k-points): 14 s on 16 vCPUs (Intel Xeon).", "r²SCAN single point with band energies (24 atoms, 48 k-points, bands at 11 k-points): 15 s on 4 vCPUs (Intel Xeon).", "r²SCAN+SOC single point with band energies (24 atoms, 48 k-points, with a search for the band edges over many further k-points): 20 s on 16 vCPUs (AMD EPYC).", "Together these used 13 vCPU-minutes."]}}